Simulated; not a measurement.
{"formula": "Sm2US5", "space_group": "Pnma", "property": "lattice thermal conductivity", "of": {"temperature_K": 300}, "method": {"name": "the phonons' Boltzmann equation with three-phonon, four-phonon and isotope scattering but none by spins, and wave-like tunnelling between branches, on forces from r²SCAN", "program": "Our DFT code, phono3py 4.13 and FourPhonon 1.3, with our own scripts for the force constants", "known_error": "In our test of r²SCAN near 300 K on 44 crystals that are bonded in three dimensions, it lay typically 13% above single crystals' measured values and 50% above polycrystals', and one in ten was off by a factor of 2. None of those was a metal or a magnet, or held hydrogen."}, "notes": ["The crystal is taken as perfectly ordered, and any mixing of its elements on one kind of site, as in a solid solution, would usually lower the conductivity, and greatly if their masses differ widely.", "The conductivity is a mean over directions, for the perfect lattice as it is at 0 K, whether or not that survives to this temperature.", "The force constants were fitted to the forces in 42 randomly displaced supercells, without the long-range forces of Born charges, for which the crystal's gap in r²SCAN is too narrow.", "The forces are those of the ferromagnetic state that was calculated, at 0 K. Heat that the spins carry is left out, and so is their scattering of phonons. That scattering would lower the lattice's part, above all where the spins are disordered. In our test at 300 K, MnF₂, MnO and MnTe, and NiO and Fe₂O₃ with a U, came out at 0.7 to 1.4 times their measured conductivities, but Cr₂O₃ at 3.4 times.", "The strongest bonds set the cubic forces' share, which says little of a loosely held atom.", "The carriers' medians are weighted by the heat that each mode carries, and that of the free path needn't be the product of the other two. These medians follow whichever modes still carry the heat, so more scattering can raise them.", "Branches are counted from the lowest at each wavevector.", "The phonons' mesh has 175 wavevectors, and a listed mode's share of the heat is that of all its equivalent wavevectors together. The modes nearest Γ also stand for the longer waves that the mesh misses, so their shares, and those of the lowest frequencies, depend on the mesh.", "Tunnelling between branches is in the conductivity, and is left out of the shares of the heat and of the medians.", "The 4f levels of Sm, which scatter phonons and hold heat in a real crystal, are left out.", "The heat capacity and the diffusivity too are the vibrations' alone.", "Wavevectors q are in the reciprocal axes of the conventional cell.", "The vibrations are calculated without spin–orbit coupling, which can shift them with such heavy atoms.", "Our tests of these vibrations against measurement had no crystal with a partly filled 4f shell in the core.", "The remaining notes are on the crystal's structure and ground state.", "Sm is calculated as trivalent, with its 4f electrons held in the core, so their moment and levels are left out. Its PAW file is pslibrary's, regenerated with an added f projector that was set by agreement with VASP.", "Sm's empty 4f level may really lie below the conduction band, and narrow the gap.", "A partly filled 5f shell has several states in r²SCAN, and a calculation can end in one that is up to 0.1 eV per atom above the lowest, with another gap and another ranking of the magnetic orders.", "The ground state's moments on uranium are the spins alone, without the orbital moments that spin–orbit coupling brings. The real moments on uranium, and their order, may be quite different, or they may vanish.", "r²SCAN puts the filled 5f levels of uranium too high and the empty ones too low, so the real gap may be much wider than r²SCAN's.", "The ground state's band edges weren't searched for again with spin–orbit coupling, so its gap with that may be too wide. The ground state's two gaps alone don't show whether spin–orbit coupling has inverted the bands.", "With spin–orbit coupling a gap in r²SCAN is usually too narrow, unless the bands are inverted, so it needn't be nearer the real one than the gap without.", "The ground state's values with spin–orbit coupling are our DFT code's without it, plus the changes that VASP finds in r²SCAN, since our DFT code can't add it with our PAW files that hold 4f electrons in the core.", "r²SCAN can choose the wrong magnetic order, or give one to a crystal that really has none."], "caution": "The crystal's structure or ground state is in some doubt; see the notes after the results.", "structure": {"cell": {"a": 11.834, "b": 8.061, "c": 7.486}, "sites": [["Sm", "8d", 0.1779, 0.0006, 0.0181], ["U", "4c", 0.4893, 0.25, 0.0749], ["S", "4c", 0.2153, 0.25, 0.2993], ["S", "4c", 0.3148, 0.25, 0.8272], ["S", "4c", 0.4995, 0.25, 0.4585], ["S", "8d", 0.0982, 0.0425, 0.6605]], "relaxed_in": "r²SCAN", "starting_structure": "a calculated one from the Materials Project"}, "values": {"conductivity_W_per_m_K": 2.2, "conductivity_by_axis_W_per_m_K": {"a": 2.0, "b": 2.5, "c": 2.3}, "isotopically_pure_conductivity_W_per_m_K": 2.3, "conductivity_in_100_nm_grains_W_per_m_K": 1.6, "conductivity_by_axis_within_one_100_nm_grain_W_per_m_K": {"a": 1.4, "b": 1.7, "c": 1.6}, "frequency_below_which_heat_is_carried_in_100_nm_grains_cm-1": {"50%": 46, "90%": 122}, "percent_of_heat_by_the_lowest_three_branches_in_100_nm_grains": 60, "lattice_thermal_diffusivity_mm2_per_s": 1.3, "isochoric_heat_capacity_MJ_per_m3_K": 1.73, "heat_carriers": {"median_free_path_nm": 41, "median_speed_km_per_s": 2.3, "median_lifetime_ps": 15, "percent_of_heat_capacity_that_carries_half_the_heat": 0.52}, "frequency_below_which_heat_is_carried_cm-1": {"50%": 39, "90%": 99}, "percent_of_heat_by_frequency_cm-1": {"0 to 20": 10, "20 to 40": 43, "40 to 60": 26, "60 to 80": 5, "80 to 100": 6, "100 to 120": 3, "120 to 140": 2, "over 140": 5}, "percent_of_heat_by_branch": {"1": 24, "2": 23, "3": 24, "4": 4, "5": 3, "6": 1, "7 to 96": 21}, "modes_that_carry_the_most_heat": [{"branch": 3, "at": "q = (0, 1/5, 0)", "equivalent_wavevectors": 2, "frequency_cm-1": 39, "speed_km_per_s": 4.5, "lifetime_ps": 30, "percent_of_heat": 4.7}, {"branch": 3, "at": "q = (1/5, 0, 0)", "equivalent_wavevectors": 2, "frequency_cm-1": 23, "speed_km_per_s": 3.9, "lifetime_ps": 59, "percent_of_heat": 4.2}, {"branch": 3, "at": "q = (1/5, 0, 1/7)", "equivalent_wavevectors": 4, "frequency_cm-1": 36, "speed_km_per_s": 3.9, "lifetime_ps": 24, "percent_of_heat": 3.4}, {"branch": 2, "at": "q = (1/5, 1/5, 1/7)", "equivalent_wavevectors": 8, "frequency_cm-1": 30, "speed_km_per_s": 2.4, "lifetime_ps": 28, "percent_of_heat": 3.2}, {"branch": 3, "at": "q = (0, 0, 1/7)", "equivalent_wavevectors": 2, "frequency_cm-1": 28, "speed_km_per_s": 4.2, "lifetime_ps": 32, "percent_of_heat": 3.2}, {"branch": 3, "at": "q = (1/5, 1/5, 0)", "equivalent_wavevectors": 4, "frequency_cm-1": 46, "speed_km_per_s": 4.1, "lifetime_ps": 15, "percent_of_heat": 3.0}, {"branch": 3, "at": "q = (0, 1/5, 1/7)", "equivalent_wavevectors": 4, "frequency_cm-1": 47, "speed_km_per_s": 4.1, "lifetime_ps": 13, "percent_of_heat": 2.6}, {"branch": 1, "at": "q = (1/5, 0, 0)", "equivalent_wavevectors": 2, "frequency_cm-1": 14, "speed_km_per_s": 2.5, "lifetime_ps": 85, "percent_of_heat": 2.5}], "heat_capacity_weighted_anharmonic_linewidth_percent_of_frequency": 2.4, "cubic_forces_at_classical_thermal_displacements_percent_of_harmonic": 17, "four_phonon_percent_of_heat_carrying_phonons_scattering": 3, "tunnelling_percent_of_conductivity": 12}, "ground_state": {"method": "r²SCAN", "program": "our DFT code", "energy_above_hull_meV_per_atom": 0, "magnetic_order_without_4f_moments": "ferromagnetic", "kind_of_order_is_decided_in_this_method": false}, "notes_on_the_results": {"notes": ["The conductivity would be 3% higher without four-phonon scattering, and unchanged in the relaxation-time approximation.", "Our own correction for the longest sound waves, which phono3py's mesh samples poorly, gives 16% of the conductivity.", "The grains' walls are taken to scatter every phonon. The conductivity in grains includes 0.26 W/(m K) of tunnelling, which was calculated again with the walls' scattering added to the modes' widths. The values by axis within one grain include tunnelling.", "Tunnelling isn't calculated again for the mean values without four-phonon scattering and with one isotope of each element, but is held at 0.26 W/(m K).", "By the fitted force constants, the lowest optical mode at Γ is 55 cm⁻¹, with 83% of its kinetic energy on U; and the lowest mode of the waves that double the cell, at q = (1/2, 0, 0), is 35 cm⁻¹, moving the atoms mostly along c, with 45% of its kinetic energy on Sm, 36% on U and 19% on S. Under 40 cm⁻¹ the fit can be off by tens of cm⁻¹, and can hide a weak instability. A mode can be low because its atoms are heavy, so these shares needn't show which atom is held most loosely.", "A separate calculation of its harmonic spectrum, by frozen waves, found no imaginary mode at its own wavevectors.", "The remaining notes are on the crystal's structure and ground state.", "The magnetic order is undecided, since the lowest states are too close to rank with confidence.", "The gap depends on the order: in r²SCAN and on the same k-points, another state, with opposed spins and no net moment, has a gap that is 0.10 eV wider."]}, "run_times": {"this_property": ["Drawing of randomly displaced supercells: 2 s on 4 vCPUs (AMD EPYC).", "Our DFT code, r²SCAN single point, 28 runs (spin-polarised): from 6.9 min (96 atoms, 12 k-points) to 52 min (128 atoms, 24 k-points) on 16 vCPUs (Intel Xeon), summing to 12 h.", "Our DFT code, r²SCAN single point, 20 runs (spin-polarised): from 11 min (160 atoms, 18 k-points) to 69 min (160 atoms, 24 k-points) on 32 vCPUs, summing to 10 h.", "Our DFT code, r²SCAN single point, unfinished, 2 runs (160 atoms, 20 k-points, spin-polarised): 5.0 h each on 32 vCPUs (Intel Xeon).", "phono3py and FourPhonon, phonon Boltzmann transport with three-phonon scattering and randomly sampled four-phonon processes, after a fit of force constants to given forces (32 atoms, 175 three-phonon q-points): 7.2 min on 16 vCPUs (AMD EPYC).", "Together these used 834 vCPU-hours."]}}